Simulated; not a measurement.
{"formula": "Fe2Pt5Ga", "space_group": "Pbam", "property": "altermagnetism and spin splitting", "method": {"name": "r²SCAN", "program": "dft", "known_error": "Its classing of a given order agreed with a second analysis for all 137 antiferromagnets in our tests, so it is as sure as the calculated order and structure."}, "notes": ["The values leave out spin–orbit coupling.", "The remaining notes are on the crystal's structure and ground state.", "r²SCAN puts the magnetic metals Cr, Fe and Co too low in energy beside many of their compounds, so one that has been made can seem unstable, most of all where that element is among its competing phases.", "A non-collinear magnetic order, of which none was calculated, may be lower.", "r²SCAN can give a metal moments that are too large, or that the real one lacks, and can choose the wrong order."], "values": {"is_altermagnet": false, "largest_spin_moment_within_a_sphere_μB": 3.47, "best_other_order_less_best_altermagnet_meV_per_magnetic_atom": -31}, "structure": {"cell": {"a": 5.452, "b": 10.716, "c": 3.975}, "sites": [["Fe", "4g", 0.196, 0.1376, 0], ["Pt", "2b", 0, 0, 0.5], ["Pt", "4g", 0.2062, 0.3897, 0], ["Pt", "4h", 0.0528, 0.7416, 0.5], ["Ga", "2d", 0, 0.5, 0.5]], "relaxed_in": "r²SCAN", "starting_structure": "a calculated one from the Alexandria database"}, "ground_state": {"method": "r²SCAN", "program": "dft", "energy_above_hull_meV_per_atom": 1, "magnetic_order": "antiferromagnetic"}, "notes_on_the_results": {"notes": ["In the calculated order, spins are parallel out to 3.64 Å, and opposed in all of the Fe–Fe pairs at 3.98 Å and in none at 4.44 Å. The real crystal's pattern can be another.", "It isn't an altermagnet, since a translation takes one spin's atoms to the other's, which makes the two spins' bands the same at every k-point. Of the orders that were searched, the best altermagnet lies 31 meV per Fe higher. That compares the best order of each sort on the structure and k-points of the search's rougher runs, and so leaves out what each gains by relaxing."]}}